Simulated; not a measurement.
{"property": "core-level binding energies and their shifts (XPS)", "surface": "Si(111), with one Cl on each top Si atom", "species": "The face's own top atoms, with nothing added.", "structure_from": "r²SCAN+rVV10 in our DFT code relaxed it.", "series": ["Core levels of Si(111), changing how the surface is ended"], "slab": "The slab was cut from the bulk crystal, with 3 bilayers and an H-capped back. The lowest bilayer and its H are held. Here its cell has 54 Si, 9 H and 9 Cl in all, on 1.15 nm².", "definition": "A binding energy is the energy that takes one electron out of that atom's core shell, with the other electrons relaxed and the nuclei held, as in the main line of an X-ray photoelectron spectrum (XPS). It counts from the clean face's vacuum level, with the substrate's own lines held where they are on the clean face, as spectra are aligned in practice. A measured spectrum counts from the sample's Fermi level, and so lies several eV lower, so it's the distances between the lines here, the substrate's included, that compare with one. A shift is this line less the other, so that a positive one is a higher binding energy. Its initial-state part is the change in the depth of the shell's Kohn–Sham level without a hole, and its final-state part is the rest, which is negative where the hole is better screened. Satellites, multiplets and vibrations are left out.", "method": "Plane-wave PAW DFT in VASP 6.6.1, in r²SCAN, HSE06 and PBEsol, all on that one structure, with a cutoff of 450 eV, real-space projectors, Gaussian smearing of 0.05 eV, a shifted 2×2 mesh, and the Coulomb kernel cut off across the vacuum. The PAW files are Si_GW, H and Cl_GW. Each energy is the difference of two self-consistent total energies, with and without the hole (ΔSCF). The hole is spherical and has no spin, and the rest of the core is frozen. The runs have no spin. The electron leaves the slab. Our own classical correction turns the thin slab, with a hole in every cell, into a thick solid with one hole. It treats the hole as a charge in a layered dielectric (after Komsa and Pasquarello, Phys. Rev. Lett. 110, 095505, 2013), whose permittivity is the slab's own answer to a field in r²SCAN. With a hole the bands' fillings are held, with few or no empty bands, so VASP's warnings of too few bands and of their order are expected. The energy is minimised until a step gains under 3 meV, or for at most 16 steps (twice, if those still gain over 30), in PBEsol from the ground state's orbitals, and then in each other functional from the last one's. That aims at the state which grows out of the ground state, though where the hole pulls an empty level down, electrons can drift into it. HSE06 took one point of that mesh, plus r²SCAN's change from there to the whole mesh. Charges are Bader's, from critic2, and count the hole's own. They're only a rough guide to a shift, since a hole makes its atom's basin swell, and the border between two atoms of one element moves easily. A bond here is a distance within about 0.4 Å of the sum of two covalent radii.", "scale": "The calculation gives only differences, so each functional is made to match one measured line of each element, which no shift depends on: Cl 2p3/2 at 207.39 eV in HCl gas (as given by Beach, 1985); Si 2p3/2 at 107.1 eV in SiH4 gas (our estimate from the 107.3 eV that Ozaki et al., 2016 give for Si 2p, which we take for the doublet's centre).", "known_errors": "Our lab check was on bare and ended faces of Si, Ge, diamond and SiC, small organic molecules on Si and Ge, and bare III–V faces. r²SCAN missed 31 measured shifts between two lines of one element in one sample by 0.12 eV on average, or 25% of their mean size (HSE06 by 0.12 eV and PBEsol by 0.14 eV), and by 0.6 at most, and had the right sign in 24 of the 25 of 0.2 eV or more. It missed 6 distances between lines of unlike elements by 0.17 eV on average, or 0.06% (HSE06 by 0.16 eV and PBEsol by 0.24 eV), and by 0.3 at most. In a change of those from one species or surface to another it missed by 0.23 eV, or 25% of the changes' mean size. That met our own marks. On the molecules by which we chose the PAW files, r²SCAN's shifts differed on average from those of all-electron PySCF, whose whole core relaxes, by 0.09 eV for Cl (3%; 7 molecules; 0.03 eV in the final-state part alone) and 0.18 eV for Si (7%; 6 molecules; 0.11 eV in the final-state part alone). In tests on a few insulators and semiconductors, a line moved by 0.03 eV on average and 0.16 at most with the holes twice as far apart, at the same coverage (21 holes, in PBEsol); by 0.03 eV on average and 0.10 at most with a thicker slab (9 holes, in PBEsol); by 0.01 eV on average and 0.08 at most with a finer k-mesh (15 holes, in PBEsol); by 0.03 eV on average and 0.13 at most with a cutoff of 600 eV and exact projectors (9 holes, in r²SCAN). A line also depends on its structure: bonds 0.02 Å shorter moved one molecule's Hf 4f by 0.22 eV.", "substrate": {"about": "Its own lines are of a hole on one atom near the clean slab's middle, which is only 6 Å under its outermost atoms, moved by their initial-state shifts to the mean of that element's atoms there.", "binding_energy_eV": {"Si 2p3/2": {"r²SCAN": 105.07, "HSE06": 105.23, "PBEsol": 105.14}}, "electronic_permittivity_in_the_slab's_middle_in_r²SCAN": 10.8}, "lines": [{"line": "Cl 2p3/2", "atom": "Cl1", "which_is": "Cl bonded to Si", "atoms_like_it_with_itself": 9, "bond_lengths_ang": {"Si": [2.06]}, "height_over_the_clean_face's_outermost_heavy_atom_ang": 0.0, "binding_energy_eV": {"r²SCAN": 204.47, "HSE06": 204.47, "PBEsol": 204.39}, "in_r²SCAN": {"correction_for_the_hole's_images_already_included_eV": 2.58}}, {"line": "Si 2p3/2", "atom": "Si2", "which_is": "Si bonded to Cl and 3 Si", "atoms_like_it_with_itself": 9, "bond_lengths_ang": {"Cl": [2.06], "Si": [2.35, 2.35, 2.35]}, "height_over_the_clean_face's_outermost_heavy_atom_ang": -2.1, "binding_energy_eV": {"r²SCAN": 105.86, "HSE06": 106.0, "PBEsol": 105.85}, "shifts": [{"from": "the substrate's own line", "eV": {"r²SCAN": 0.79, "HSE06": 0.78, "PBEsol": 0.71}, "initial-state_part_in_r²SCAN_eV": 0.54, "final-state_part_in_r²SCAN_eV": 0.25}], "in_r²SCAN": {"correction_for_the_hole's_images_already_included_eV": 2.43}}, {"line": "Si 2p3/2", "atom": "Si3", "which_is": "Si bonded to 4 Si", "atoms_like_it_with_itself": 9, "bond_lengths_ang": {"Si": [2.35, 2.35, 2.35, 2.36]}, "height_over_the_clean_face's_outermost_heavy_atom_ang": -2.8, "binding_energy_eV": {"r²SCAN": 104.9, "HSE06": 105.06, "PBEsol": 104.98}, "shifts": [{"from": "the substrate's own line", "eV": {"r²SCAN": -0.17, "HSE06": -0.17, "PBEsol": -0.16}, "initial-state_part_in_r²SCAN_eV": -0.26, "final-state_part_in_r²SCAN_eV": 0.09}], "in_r²SCAN": {"correction_for_the_hole's_images_already_included_eV": 2.41}}], "agreement_of_the_functionals": {"shifts_whose_sign_they_agree_on": 2, "shifts_whose_sign_they_disagree_on": 0, "their_mean_span": "0.05 eV, or 10% of the shifts' mean size"}, "structure": {"about": "In Å, with z along the outward normal. The atoms with lines are numbered, and the slab's nearest atoms follow.", "cell_ang": [[11.531, 0.0, 0.0], [-5.766, 9.986, 0.0], [0.0, 0.0, 21.0]], "atoms": ["Cl1 0.00 0.00 0.00", "Si2 0.00 0.00 -2.06", "Si3 1.92 1.11 -2.83", "Si 0.00 -2.22 -2.83", "Si -1.92 1.11 -2.83", "Si 3.84 0.00 -2.06", "Si 1.92 3.33 -2.06", "Si 1.92 1.11 -5.19"]}, "run_times": ["the ground state of a slab in VASP, in PBEsol and then r²SCAN, with its answer to a field (72 atoms): 348 s on 16 vCPUs (Intel Xeon).", "the ground state of a slab in VASP, in PBEsol and then r²SCAN and then HSE06 (72 atoms): 604 s on 16 vCPUs (AMD EPYC).", "a core hole of a slab in VASP, in PBEsol and then r²SCAN, 4 runs (72 atoms): 226 to 274 s each on 16 vCPUs (AMD EPYC).", "a core hole of a slab in VASP, in PBEsol and then r²SCAN and then HSE06, 4 runs (72 atoms): 420 to 784 s each on 16 vCPUs (AMD EPYC)."]}